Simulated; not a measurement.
{"formula": "Ga", "space_group": "Cmce", "property": "thermal expansion", "method": {"name": "the quasi-harmonic approximation to first order (Grüneisen's relation), by finite displacements in r²SCAN", "program": "The DFT code for the forces and stresses, with our own scripts for the phonons and their sums", "known_error": "In our test of r²SCAN on 24 metals, mostly elements, the mean coefficient near 300 K was typically 10% from the measured one, and nine in ten were within 27%, while along an axis r²SCAN and PBEsol differed by up to 7 × 10⁻⁶/K in seven metals, and by 17 in a layered one."}, "notes": ["The phonons are frozen waves at 8 special wavevectors, in supercells of up to 24 atoms, with the crystal pulled and pushed by up to 0.8%.", "The modes and the stiffness are kept as at 0 K, so above 300 K a real crystal's coefficient usually rises further than these do.", "The full quasi-harmonic approximation, which lets the crystal soften as it swells, is no surer than the first order. Here the full approximation takes each frequency as a straight line in the strain. In our test on seven cubic crystals, a fifth to a third of its rise over the first-order value came from that simplification.", "In our test, a finer set of wavevectors typically moved the Grüneisen parameter of a group of modes by under 0.1, but by up to 0.4, and its mean frequency by up to 6%.", "The listed modes are at the volume of 0 K, and their Grüneisen parameters are for pressure from all sides. A single mode's is less sure than a group's, above all at a low frequency.", "In a metal the axes are much less sure than their mean.", "Left out are defects, melting and other changes of phase, and any anharmonicity beyond the modes' shift with strain.", "A mean coefficient is over the directions, and at one temperature unless a range is named. The bulk moduli are Reuss's bound. Those at 0 and 300 K are the static lattice's at those temperatures' volumes, so they have only the softening that comes from swelling. The modes are grouped by frequency, and their Grüneisen parameters are weighted by heat capacity. Those, the thermal pressures and any compliances are at the volume of 0 K with zero-point motion, and the mean coefficient is the thermal pressure over three times the modulus there.", "Wavevectors q are in the reciprocal axes of the conventional cell. After ≡ comes the shortest equivalent one."], "caution": "Some of these results are doubtful; see the notes after them.", "values": {"mean_linear_expansion_at_300_K_1e-6_per_K": 18.4, "expansion_by_axis_at_300_K_1e-6_per_K": {"a": 31, "b": 13.4, "c": 10.6}, "thermal_pressure_by_axis_at_300_K_MPa_per_K": {"a": 3.9, "b": 3.1, "c": 3.0}, "compliances_at_0_K_per_TPa": {"S11": 14.1, "S22": 7.76, "S33": 11.8, "S12": -2.14, "S13": -5.66, "S23": -0.89}, "mean_linear_expansion_by_temperature_1e-6_per_K": {"100 K": 13.8, "200 K": 17.5, "300 K": 18.4, "400 K": 18.8, "500 K": 19.0, "700 K": null, "1000 K": null, "1300 K": null}, "mean_linear_expansion_from_300_to_1000_K_1e-6_per_K": null, "fully_quasi_harmonic_expansion_at_300_K_1e-6_per_K": 21, "electrons_part_of_expansion_1e-6_per_K": 0.1, "mean_gruneisen_parameter_at_300_K": 1.64, "mean_frequency_by_third_of_the_modes_cm-1": {"lowest": 67, "middle": 126, "highest": 201}, "gruneisen_parameter_by_third_of_the_modes": {"lowest": 1.3, "middle": 1.9, "highest": 1.7}, "part_of_mean_expansion_by_third_of_the_modes_1e-6_per_K": {"lowest": 5.0, "middle": 7.1, "highest": 6.2}, "thermal_pressure_at_300_K_MPa_per_K": 3.4, "zero_point_swelling_percent_of_volume": 0.56, "volume_at_300_K_Å3_per_atom": 19.54, "density_at_300_K_g_per_cm3": 5.93, "static_bulk_modulus_GPa": 63, "bulk_modulus_at_0_K_GPa": 62, "bulk_modulus_at_300_K_GPa": 58, "heat_capacity_at_constant_pressure_at_300_K_J_per_K_mol_atoms": 24.8, "specific_heat_at_300_K_J_per_g_K": 0.355, "electrons_part_of_heat_capacity_J_per_K_mol_atoms": 0.1, "calculated_wavevectors": [{"at": "q = (1/3, 0, 0)", "percent_of_zone": 7.4, "modes_as_cm-1_and_gruneisen_parameter": [[49, 0.6], [58, 1.9], [83, 1.7], [96, 2.0], [98, 2.4], [101, 1.9], [104, 1.4], [171, 1.87], [177, 1.86], [187, 1.74], [219, 1.5], [233, 1.64]]}, {"at": "q = (1/3, 0, 1/3)", "percent_of_zone": 14.8, "modes_as_cm-1_and_gruneisen_parameter": [[57, 0.4], [61, 1.9], [74, 1.1], [87, 2.2], [108, 1.6], [109, 1.7], [122, 2.4], [161, 1.9], [172, 2.0], [178, 1.87], [227, 1.57], [232, 1.59]]}, {"at": "q = (1/3, 2/3, 0)", "percent_of_zone": 14.8, "modes_as_cm-1_and_gruneisen_parameter": [[61, 1.0], [67, 1.0], [82, 1.4], [89, 1.9], [102, 2.3], [102, 2.0], [136, 1.7], [165, 2.0], [179, 1.79], [180, 1.72], [225, 1.59], [225, 1.52]]}, {"at": "q = (1/3, 2/3, 1/3)", "percent_of_zone": 29.6, "modes_as_cm-1_and_gruneisen_parameter": [[63, 0.8], [69, 1.5], [73, 1.4], [79, 1.9], [102, 1.9], [109, 1.9], [143, 1.8], [161, 1.9], [170, 1.95], [180, 1.89], [226, 1.59], [228, 1.59]]}, {"at": "q = (0, 1/3, 0)", "percent_of_zone": 7.4, "modes_as_cm-1_and_gruneisen_parameter": [[30, 0.8], [35, 0.5], [61, 1.6], [70, 1.9], [96, 1.2], [103, 2.2], [106, 2.8], [156, 1.5], [187, 1.64], [189, 1.87], [217, 1.52], [236, 1.58]]}, {"at": "q = (0, 1/3, 1/3)", "percent_of_zone": 14.8, "modes_as_cm-1_and_gruneisen_parameter": [[48, 0.6], [52, 1.5], [69, 1.0], [69, 1.9], [103, 1.6], [125, 1.8], [136, 2.3], [147, 1.7], [160, 1.7], [176, 1.94], [221, 1.56], [230, 1.56]]}, {"at": "q = (1, 0, 0) ≡ (0, 1, 0)", "percent_of_zone": 3.7, "modes_as_cm-1_and_gruneisen_parameter": [[46, -0.8], [49, 0.0], [77, 2.1], [81, 1.5], [87, 2.6], [98, 2.1], [142, 1.8], [161, 1.6], [171, 1.5], [191, 2.03], [211, 1.61], [228, 1.51]]}, {"at": "q = (0, 1, 1/3)", "percent_of_zone": 7.4, "modes_as_cm-1_and_gruneisen_parameter": [[55, 0.6], [61, 0.4], [69, 1.9], [72, 1.4], [115, 2.4], [133, 1.7], [135, 1.8], [139, 2.3], [173, 1.59], [176, 2.08], [220, 1.58], [224, 1.62]]}]}, "measured": ["The measured bulk modulus is 61.3 GPa (quoted by Imbalzano and Ceriotti, arXiv:2103.09041, 2021).", "The measured heat capacity is 26.1 J/(K·mol of atoms), at 298.15 K, from a thermochemical table (quoted by the CRC Handbook of Chemistry and Physics, 2000).", "Measured: Grüneisen parameter 2.", "Measured: Grüneisen parameter 1.45 (orthorhombic, 293 K).", "Measured: bulk modulus 58 GPa (isothermal).", "Measured: bulk modulus 56.9 GPa (α).", "Measured: bulk modulus 56.9 GPa (pseudotetragonal, 273 K).", "Measured: density 5.91 g/cm³ (complex, 298 K).", "Measured: density 5.904 g/cm³ (orthorhombic, 302.8 K, solid).", "Measured: heat capacity 26.6 J/(mol K) (298 K).", "Measured: heat capacity 26.3 J/(mol K) (orthorhombic).", "Measured: heat capacity 25.9 J/(mol K) (α, orthorhombic, 298 K).", "Measured: linear thermal expansion coefficient 18 10⁻⁶/K (orthorhombic (oC8), 298 K).", "Measured: linear thermal expansion coefficient 18.3 10⁻⁶/K (orthorhombic).", "Measured: linear thermal expansion coefficient 18 10⁻⁶/K (A11).", "Measured: linear thermal expansion coefficient 18.1 10⁻⁶/K (orthorhombic, 298 K).", "Measured: linear thermal expansion coefficient 18.3 10⁻⁶/K (273 to 373 K, mean linear).", "Measured: volume 19.59 Å³/atom (diffraction).", "Measured: volume 19.47 Å³/atom (diffraction)."], "structure": {"cell": {"a": 4.463, "b": 7.597, "c": 4.529}, "sites": [["Ga", "8f", 0, 0.1558, 0.0848]], "relaxed_in": "r²SCAN", "starting_structure": "a measured one from the Crystallography Open Database"}, "ground_state": {"method": "r²SCAN", "program": "dft", "energy_above_hull_meV_per_atom": 0, "magnetic_order": "none"}, "notes_on_the_results": {"notes": ["The wavevectors were chosen by the learned potentials PET-OMAD and PET-MAD, which give 27.3 and 18.9 × 10⁻⁶/K for the mean coefficient at 300 K, on structures that the potentials relaxed and DFT didn't. In our tests such a set typically missed a denser one's mean coefficient by 1%, and one time in ten by 4%, and an axis by three times as much.", "By 700 K its length along an axis has changed by over 1.7%, beyond which this first-order theory isn't trusted. At face value, and if the crystal stays solid, its mean coefficients in 10⁻⁶/K are 19.2 at 700 K, 19.4 at 1000 K, 19.5 at 1300 K and an average of 19.1 from 300 to 1000 K, none of which is counted as a result.", "Modes with a negative Grüneisen parameter cancel under 1% of what the rest adds to the mean coefficient.", "In DFT the crystal has no imaginary mode at the wavevectors that were calculated for these numbers, near the volume that zero-point motion gives it. The electrons are smeared by 0.25 eV, which can hide an instability that comes from states near the Fermi level. The crystal is stable throughout the zone in the learned potentials PET-OMAD, PET-MAD and PET-OMat, on structures that the potentials relaxed and DFT didn't.", "A separate calculation of its harmonic spectrum, by frozen waves, found no imaginary mode at its own wavevectors."]}, "run_times": {"this_property": ["The learned potential PET-OMAD, relaxation, and quasi-harmonic phonons in supercells (4-atom unit cell): 81 s on 4 vCPUs (Intel Xeon).", "The learned potential PET-MAD, relaxation, and quasi-harmonic phonons in supercells (4-atom unit cell): 1.7 min on 4 vCPUs (Intel Xeon).", "The learned potential PET-OMat, relaxation, and quasi-harmonic phonons in supercells (4-atom unit cell): 65 s on 4 vCPUs (Intel Xeon).", "r²SCAN single point, 32 runs: from 13 s (4 atoms, 1,792 k-points) to 27 s (8 atoms, 180 k-points) on 4 vCPUs (AMD EPYC), summing to 11 min.", "r²SCAN single point, 144 runs (24 atoms): from 16 s (60 k-points) to 32 s (64 k-points) on 16 vCPUs (AMD EPYC), summing to 58 min.", "Together these used 16 vCPU-hours."]}}